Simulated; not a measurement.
{"formula": "Pb2NbO2(SeO3)2Cl", "space_group": "P2_1", "property": "point defect", "of": {"defect": "S on Cl's site"}, "method": {"name": "HSE06 supercell at one k-point, with the atoms held where r²SCAN left them after a search in PBEsol, and corrected for its size", "program": "VASP 6.6.1, with our DFT code for the band gap and the permittivities, and pydefect 0.10.1 for the correction", "known_error": "Only two deep acceptors' levels were checked, which were 0.06 and 0.13 eV deeper than measured; it binds localised holes less deeply than our study in r²SCAN, by up to 2 eV in the widest gaps."}, "notes": ["Charges from +3 to −1 were calculated, in a supercell of 56 atoms whose images lie 10.2 Å apart. There, at one mean-value k-point, away from Γ, VASP relaxed 19 defect structures with PBEsol, and then, with r²SCAN, the best at each charge that the defect held. A relaxation stops, often at its first step in the second functional, once it is predicted to gain under 4 meV more in the first or 8 meV in the second, and that gain is counted. One that runs out of steps may have up to 50 meV left. The size correction (after Kumagai and Oba) uses a static permittivity of 13 to 29 by axis.", "VASP then ran HSE06 on six of the defect's structures and on the perfect cell, with the atoms held. Those are the states that were stable in r²SCAN or might become so, and the hybrid hasn't tested any other charge. The valence-band top is the perfect cell's highest level, moved by r²SCAN's step from its k-point to the true top, and the gap of 3.6 eV is HSE06's by our DFT code. These values leave out spin–orbit coupling, which hardly changes the ground state's gap.", "In such a compound of Nb and Pb, HSE06's gap may be too wide as well as too narrow, and the levels' depths err with it.", "The remaining notes are on the crystal's structure and ground state.", "The gap in r²SCAN is typically 20 to 30% too narrow, by our tests."], "caution": "Some of these results are doubtful; see the notes after them.", "structure": {"cell": {"a": 8.656, "b": 5.429, "c": 10.803, "beta": 112.31}, "sites": [["Pb", "2a", 0.1837, 0, 0.202], ["Pb", "2a", 0.3122, 0.4523, 0.5213], ["Nb", "2a", 0.342, 0.4465, 0.9302], ["Se", "2a", 0.1142, 0.9479, 0.7932], ["Se", "2a", 0.483, 0.4443, 0.2715], ["Cl", "2a", 0.1421, 0.9306, 0.4523], ["O", "2a", 0.0918, 0.3998, 0.2654], ["O", "2a", 0.1262, 0.2184, 0.8807], ["O", "2a", 0.1759, 0.7344, 0.923], ["O", "2a", 0.3185, 0.3815, 0.1267], ["O", "2a", 0.3289, 0.505, 0.7648], ["O", "2a", 0.421, 0.6967, 0.3339], ["O", "2a", 0.4383, 0.2198, 0.3672], ["O", "2a", 0.4695, 0.1415, 0.9637]], "relaxed_in": "r²SCAN", "starting_structure": "a measured one from the Crystallography Open Database"}, "values": {"host_band_gap_eV": 3.59, "stable_charges": [3, 2, -1], "further_charges_may_be_stable": true, "transition_levels": [{"charges": "+3/+2", "above_valence_band_eV": 1.46, "below_conduction_band_eV": 2.14}, {"charges": "+2/-1", "above_valence_band_eV": 1.52, "below_conduction_band_eV": 2.08}]}, "ground_state": {"method": "r²SCAN", "program": "our DFT code", "energy_above_hull_meV_per_atom": 0, "magnetic_order": "none"}, "notes_on_the_results": {"notes": ["As the Fermi level rises through the gap, the defect's charge goes from +3 to +2, then −1. (+3/+2) lies 1.46 eV above the valence-band top and 2.14 eV below the conduction-band bottom. (+2/−1) lies 1.52 eV above the valence-band top and 2.08 eV below the conduction-band bottom. It takes more than one electron at once (negative U), and there the charge +1 lies 0.25 eV higher and 0 lies 0.11 eV higher.", "Counting from the valence-band top, the study from r²SCAN's energies, in the same gap, has (+3/0) at 1.46 eV; (0/−1) at 1.51 eV. That study's energy at a charge of 0 isn't plain r²SCAN's, whose self-interaction tends to spread a carrier. The trapped hole's energy is taken from its orbital, as calculated in the same structure without that carrier.", "At a charge of −1, it has 3 Pb at 2.71 to 2.92 Å, 4 O at 3.25 to 3.51 Å and 1 Se at 3.40 Å, where Cl had 3 Pb at 2.89 to 3.15 Å, 4 O at 3.18 to 3.45 Å and 1 Se at 3.48 Å. At a charge of +2, with one unpaired electron and 84% of the atoms' spin on one S and one O, it has 2 O at 1.56 to 3.53 Å, 2 Pb at 2.99 to 3.24 Å and 1 Se at 3.59 Å, where Cl had 3 Pb at 2.89 to 3.15 Å, 4 O at 3.18 to 3.45 Å and 1 Se at 3.48 Å (of which 1 Pb is now 3.76 Å away and 2 O are now 3.68 to 3.76 Å away), and lies 0.4 Å off the site, and one O atom has moved 2.3 Å towards the defect's site. At a charge of +3, with two unpaired electrons and 84% of the atoms' spin on one S and one O, it has 2 O at 1.49 to 3.58 Å, 2 Pb at 3.07 to 3.30 Å and 1 Se at 3.46 Å, where Cl had 3 Pb at 2.89 to 3.15 Å, 4 O at 3.18 to 3.45 Å and 1 Se at 3.48 Å (of which 1 Pb is now 4.04 Å away and 2 O are now 3.73 to 3.79 Å away), and lies 0.5 Å off the site, and one O atom has moved 2.5 Å towards the defect's site.", "At a charge of +3, HSE06 leaves a force of 1.1 eV/Å, net of any in the perfect cell, on an atom, so that state might gain up to some tenths of an eV by relaxing. With self-interaction taken out, the study in r²SCAN traps a hole 1.51 eV from the valence-band top, at a charge of 0. Methods can differ by half an eV or more on such a carrier, even on one structure.", "No charge more positive than +3 was calculated, though it may reach one, so a level may be missing. Each charge's spin was chosen at a k-point that splits degenerate levels, and in PBEsol unless another came close there, so a higher one may be the true one. Only the nearest neighbours are listed, so longer bonds may be left out."]}, "run_times": {"this_property": ["Our DFT code, r²SCAN single point (28 atoms, 24 k-points): 23 s on 4 vCPUs (AMD EPYC).", "Our DFT code, r²SCAN single point (28 atoms, 96 k-points): 22 s on 16 vCPUs (AMD EPYC).", "Our DFT code, HSE06 single point with band energies (28 atoms, 30 k-points, bands at 2 k-points): 3.6 min on 32 vCPUs (Intel Xeon).", "Our DFT code, r²SCAN single point with band energies (28 atoms, 50 k-points, bands at 4 k-points): 15 s on 16 vCPUs (AMD EPYC).", "Our DFT code, r²SCAN DFPT Γ-point phonons, permittivity and Born charges with their ground state (28 atoms, 36 k-points, further k-points of its own for the field's response): 2.9 min on 16 vCPUs (AMD EPYC).", "pydefect, finite-size charge corrections, 33 runs: 2 to 4 s each on 4 vCPUs, summing to 91 s.", "Its runs, timed or not, include those on the perfect crystal, and the semilocal search for the defect's structures."]}}